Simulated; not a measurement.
{"formula": "C20H13N3S", "space_group": "P-1", "property": "effective masses", "method": {"name": "r²SCAN+rVV10 without spin–orbit coupling or phonons, as the bare bands' conductivity masses, averaged over each edge's carriers at 300 K", "program": "The DFT code and BoltzTraP2 26.3.1", "known_error": "We have no test on crystals of molecules, whose masses depend strongly on the functional, and whose real carriers often hop as small polarons."}, "notes": ["A carrier's mass is the harmonic mean over directions.", "The distance to the next band is the least at one k-point, among the states within 0.1 eV of the edge.", "Coordinates of k are in the reciprocal axes of the conventional cell.", "The remaining notes are on the crystal's structure and ground state.", "In a crystal of molecules, the gap in r²SCAN+rVV10 was typically 35 to 45% narrower than by G₀W₀ in our tests."], "structure": {"cell": {"a": 8.006, "b": 9.76, "c": 10.168, "alpha": 75.33, "beta": 79.49, "gamma": 84.21}, "sites": [["C", "2i", -0.0013, 0.1452, 0.2965], ["C", "2i", 0.0119, 0.5291, 0.1827], ["C", "2i", 0.0281, 0.1843, 0.1522], ["C", "2i", 0.0272, 0.6742, 0.3406], ["C", "2i", 0.0627, 0.4121, 0.7066], ["C", "2i", 0.0646, 0.8704, 0.9229], ["C", "2i", 0.1223, 0.9503, 0.6307], ["C", "2i", 0.1772, 0.5562, 0.1175], ["C", "2i", 0.1878, 0.9663, 0.8522], ["C", "2i", 0.1943, 0.7045, 0.2761], ["C", "2i", 0.2154, 0.0052, 0.7064], ["C", "2i", 0.2669, 0.6446, 0.1639], ["C", "2i", 0.301, 0.042, 0.8967], ["C", "2i", 0.3086, 0.7907, 0.3062], ["C", "2i", 0.3872, 0.1829, 0.5283], ["C", "2i", 0.393, 0.1242, 0.7819], ["C", "2i", 0.4363, 0.1907, 0.3008], ["C", "2i", 0.4625, 0.7968, 0.2218], ["C", "2i", 0.4826, 0.3864, 0.3833], ["C", "2i", 0.4937, 0.3259, 0.2721], ["H", "2i", 0.0295, 0.2818, 0.5726], ["H", "2i", 0.0409, 0.8414, 0.0344], ["H", "2i", 0.0598, 0.5401, 0.8513], ["H", "2i", 0.0717, 0.1911, 0.3528], ["H", "2i", 0.1246, 0.2584, 0.0986], ["H", "2i", 0.1445, 0.9801, 0.5196], ["H", "2i", 0.192, 0.4345, 0.6568], ["H", "2i", 0.2344, 0.5102, 0.0321], ["H", "2i", 0.2781, 0.8467, 0.3877], ["H", "2i", 0.3196, 0.0316, 1.0014], ["H", "2i", 0.433, 0.1381, 0.219], ["H", "2i", 0.4601, 0.6168, 0.832], ["H", "2i", 0.4846, 0.5049, 0.63], ["N", "2i", 0.3404, 0.1043, 0.6639], ["N", "2i", 0.3832, 0.1174, 0.429], ["N", "2i", 0.4278, 0.316, 0.5122], ["S", "2i", 0.4726, 0.6972, 0.0997]], "relaxed_in": "r²SCAN+rVV10", "starting_structure": "a measured one from the Crystallography Open Database"}, "values": {"electron_mass_mₑ": 2.5, "electron_masses_by_direction_mₑ": {"at 19° from [11−1]": 1.2, "at 7° from [1−11]": 4.3, "at 11° from [1−1−1]": 8.5}, "electron_density_of_states_mass_mₑ": 3.1, "effective_density_of_conduction_states_at_300_K_per_cm3": 1.4e+20, "conduction_bottom_at": "zone-boundary point k = (0.5, 0, 0.5)", "distance_to_the_next_conduction_band_eV": 0.09, "hole_mass_mₑ": 2.5, "hole_masses_by_direction_mₑ": {"at 18° from [110]": 1.1, "at 6° from [1−10]": 4.2, "at 2° from the normal to the ab plane": 28}, "hole_density_of_states_mass_mₑ": 4.1, "effective_density_of_valence_states_at_300_K_per_cm3": 2.1e+20, "valence_top_at": "near k = (0.47, −0.02, 0.24)", "distance_to_the_next_valence_band_eV": 0.01}, "ground_state": {"method": "r²SCAN+rVV10", "program": "dft", "energy_above_hull_meV_per_atom": 224, "magnetic_order": "none"}, "notes_on_the_results": {"notes": ["The valence band comes within 0.02 eV of its top at the zone-boundary point k = (0.5, 0, 0.5) too.", "The remaining notes are on the crystal's structure and ground state.", "Its volume ends 6% smaller than in the measured structure from which it began. The calculation leaves out thermal and zero-point expansion."]}, "run_times": {"this_property": ["r²SCAN+rVV10 single point with band energies, 6 runs (74 atoms, 18 k-points): from 12 s (bands at 1 k-point) to 1.8 min (bands at 320 k-points) on 16 vCPUs (Intel Xeon), summing to 7.2 min.", "BoltzTraP2, band interpolation and Boltzmann transport (74 atoms, 7 bands, 538 irreducible k-points): 4 s on 4 vCPUs (Intel Xeon).", "Together these used 1.9 vCPU-hours."]}}